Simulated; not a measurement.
{"title": "GaCH₃(g) → GaCH₃*, on InAs(111)B-2×2", "sort": "adsorption of a growth species", "process": "epitaxy on InAs from the vapour, or its doping, pretreatment or contamination", "equation": "GaCH₃(g) → GaCH₃*", "surface": "InAs(111)B-2×2: one As trimer and one rest atom in each 2×2 unit. It is clean. In the equation, * marks a group on the surface.", "molecules": ["monomethylgallium"], "series": [{"series": "adsorption of a growth species, as the crystal changes (reaction: GaCH₃(g) → GaCH₃*; face: (111)B-2×2; cover: none)", "what_changes": "the crystal", "here": "InAs"}, {"series": "adsorption of a growth species, as the face changes (reaction: GaCH₃(g) → GaCH₃*; crystal: InAs; cover: none)", "what_changes": "the face", "here": "(111)B-2×2"}, {"series": "adsorption of a growth species, as the reaction changes (crystal: InAs; face: (111)B-2×2; cover: none)", "what_changes": "the reaction", "here": "GaCH₃(g) → GaCH₃*"}], "method": {"slab": "The slab has 6 atomic layers, and was built at the bulk's r²SCAN+rVV10 lattice constants. Its lowest two layers are held, as is the underside's ending of H on three dangling bonds in four and AsH₃ on the fourth. The top's reconstruction and cover were chosen, and weren't tested against others. For this record DFT relaxed all but the 45 held atoms of the slab's 102 (In₃₆As₄₈H₁₈), in a periodic cell of 14.90 by 14.90 Å at 60° (1.92 nm²) that is 27.5 Å high.", "dft": "Plane-wave PAW DFT in our DFT code, with a cutoff of 510 eV (around which the plane waves fade out), a 2×2 mesh of k-points shifted from Γ by 0.5 and 0.5 of a step, Gaussian smearing of 0.02 eV and a dipole correction. Each gas is one molecule in a box, at the same cutoff. Structures were converged on r²SCAN+rVV10's own forces, to 0.03 eV/Å unless a doubt says otherwise, by our optimiser, in which a learned potential only chooses the next point. Each energy is then a single point with a search for lower electronic states, magnetic ones included. The values in HSE06-D3(BJ), rev-vdW-DF2, RPBE and ωB97M-V are such single points on r²SCAN+rVV10's structures, and not those methods' own minima or saddles. RPBE has no dispersion term, so can put a state that dispersion binds, as it does a large adsorbed molecule, far too high.", "search": "Where a state's sites or forms were searched, that was done with the potential PET-MAD (PET-MAD-S 1.6, learned from r²SCAN without spin), with D3(BJ) added. DFT relaxed the lowest few, and its lowest is given, passing over any that were seen to have split or swapped atoms. A lower form may exist."}, "known_errors": ["This sort of step hasn't been checked against measurements. Where 17 of our saddles' energies from the gas were set against experiments, mostly for small molecules on silicon and metals, r²SCAN+rVV10 was off by 0.38 eV on average (70% of their mean size), and too low in 16. On the same structures the error was 0.30 eV (55%) in rev-vdW-DF2, 0.28 eV (51%) in RPBE.", "On our structures, mostly of non-metals, VASP's single points repeated 133 of r²SCAN+rVV10's barriers to 0.008 eV on average (1% of their mean size), and 159 reaction energies to 0.012 eV (1%). A finer k-mesh moved such values by under 0.01 eV on average (under 1%), and by 0.17 eV at most.", "Energies are electronic ones, extrapolated to no smearing, with no zero-point, thermal or entropy terms and no spin–orbit coupling. They hold for this slab and coverage, and the slab's size wasn't varied for this case."], "doubts": ["Some of these results are doubtful; see the notes after them."], "values": [{"quantity": "adsorption energy", "definition": "The energy with the molecule in the lowest place that was found, less that of the surface and the molecule apart, so it's negative where it binds. No path from the gas was calculated.", "eV": {"r²SCAN+rVV10": -1.98, "HSE06-D3(BJ)": -2.0, "rev-vdW-DF2": -1.53, "RPBE": -1.08, "ωB97M-V": -1.76}, "agreement": "The slab's 4 methods with dispersion agree on the sign, and span 0.47 eV, or 24% of r²SCAN+rVV10's value. RPBE, without dispersion, has the same sign as r²SCAN+rVV10."}], "states": {"about": "All of these are r²SCAN+rVV10's, unless a key names another method. An atom's number is its place in the cell, and a bonded neighbour is any atom within about 1.3 times the sum of the covalent radii, which at a saddle can be a mere contact. Bader's charges are left out where their basins were doubtful, and on a slab with covalent bonds between like atoms, where their signs can mislead. Löwdin's are on another scale, and are too positive by the electrons that their orbitals miss, as their mean shows. A slab's gap and edges are those of the whole thin slab at its k-points, surface states and underside included, so they aren't the material's own. Those points omit Γ, so they can overstate even the slab's gap, and serve only to compare states. Where a molecule has no bound empty level, its LUMO is a state of its box. The dipole is the whole cell's, and is positive where its positive end is on top.", "each": [{"state": "the surface", "formula": "In₃₆As₄₈H₁₈", "forms_relaxed_by_dft": 1, "loewdin_charges_e": {"mean of all atoms": 0.03}, "gap_eV": {"r²SCAN+rVV10": 1.38, "HSE06-D3(BJ)": 1.68}, "band_edges_from_the_vacuum_eV": {"r²SCAN+rVV10": {"highest_filled": -5.44, "lowest_empty": -4.07}, "HSE06-D3(BJ)": {"highest_filled": -5.61, "lowest_empty": -3.92}}, "dipole_e_Å": -1.61}, {"state": "GaCH₃ in the gas", "formula": "GaCH₃", "bonded_neighbours_Å": {"Ga1": "C2 2.02", "C2": "H5 1.10, H3 1.10, H4 1.10, Ga1 2.02"}, "loewdin_charges_e": {"Ga1": 0.39, "C2": -0.82, "mean of all atoms": 0.03}, "homo_lumo_gap_eV": {"r²SCAN+rVV10": 3.1, "HSE06-D3(BJ)": 3.63}}, {"state": "GaCH₃ on the surface", "formula": "GaIn₃₆As₄₈CH₂₁", "forms_relaxed_by_dft": 6, "bonded_neighbours_Å": {"Ga103": "C104 1.96, As12 2.38, As102 2.41", "C104": "H105 1.09, H107 1.09, H106 1.09, Ga103 1.96"}, "loewdin_charges_e": {"Ga103": 0.47, "C104": -0.74, "mean of all atoms": 0.03}, "gap_eV": {"r²SCAN+rVV10": 1.42, "HSE06-D3(BJ)": 1.73}, "band_edges_from_the_vacuum_eV": {"r²SCAN+rVV10": {"highest_filled": -5.34, "lowest_empty": -3.92}, "HSE06-D3(BJ)": {"highest_filled": -5.51, "lowest_empty": -3.78}}, "dipole_e_Å": -1.51, "positions_Å": "As12 8.67 -2.11 16.80; As102 9.82 -4.16 20.39; Ga103 9.03 -2.25 19.14; C104 8.67 -0.64 20.20; H105 8.60 -0.84 21.27; H106 9.48 0.07 20.02; H107 7.74 -0.18 19.85"}]}, "notes_on_the_results": {"doubts": ["As DFT relaxed the state “GaCH₃ on the surface”, As2–Ga103 and As12–As102 parted."]}, "run_times": ["relaxations with the learned potential PET-MAD and D3(BJ) (107 atoms): 261 s on 8 vCPUs (AMD EPYC).", "r²SCAN+rVV10 relaxation in our DFT code, with the learned potential PET-MAD choosing the steps, 7 runs (102 to 107 atoms): 163 to 1,507 s each on 16 vCPUs (AMD EPYC, Intel Xeon).", "r²SCAN+rVV10 single point in our DFT code, with a search for lower electronic states, 7 runs (102 to 107 atoms): 237 to 509 s each on 16 vCPUs (AMD EPYC, AMD EPYC 9755, Intel Xeon).", "rev-vdW-DF2 single point in our DFT code, with a search for lower electronic states, 2 runs (102 to 107 atoms): 186 to 366 s each on 16 vCPUs (AMD EPYC, Intel Xeon).", "RPBE single point in our DFT code, with a search for lower electronic states, 2 runs (102 to 107 atoms): 159 to 203 s each on 16 vCPUs (Intel Xeon).", "HSE06-D3(BJ) single point in our DFT code, with a search for lower electronic states, 2 runs (102 to 107 atoms): 37 to 41 s each on one H100.", "ωB97M-V single point in our DFT code, with a search for lower electronic states, 2 runs (102 to 107 atoms): 142 to 145 s each on one H100.", "r²SCAN+rVV10 relaxation of a molecule in our DFT code, with the learned potential PET-MAD choosing the steps (5 atoms): 16 s on 8 vCPUs (AMD EPYC).", "r²SCAN+rVV10 single point of a molecule in our DFT code, with a search for lower electronic states (5 atoms): 24 s on 8 vCPUs (AMD EPYC).", "rev-vdW-DF2 single point of a molecule in our DFT code, with a search for lower electronic states (5 atoms): 12 s on 8 vCPUs (AMD EPYC).", "RPBE single point of a molecule in our DFT code, with a search for lower electronic states (5 atoms): 10 s on 8 vCPUs (AMD EPYC).", "HSE06-D3(BJ) single point of a molecule in our DFT code, with a search for lower electronic states (5 atoms): 21 s on 8 vCPUs (AMD EPYC).", "ωB97M-V single point of a molecule in our DFT code, with a search for lower electronic states (5 atoms): 65 s on 8 vCPUs (AMD EPYC)."]}